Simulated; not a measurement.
{"formula": "Mg2Au4InSn", "space_group": "R-3m", "property": "relaxed structure and formation energy", "method": {"name": "r²SCAN", "program": "dft", "known_error": "On alloys and other crystals with few anions or none in our tests, it missed measured formation enthalpies by 0.05 eV per atom and volumes by 1.5% on average. Its competing phases and elements may have used any of our builds. Put on one zero, their energies agreed within 0.13 meV per atom in nine of ten, but about one magnetic run in fifty ended in another state."}, "notes": ["A learned potential took the relaxation's first steps, and DFT finished it. No distortion of lower symmetry was looked for, except any that an order of spins or orbitals brings, so the crystal may be unstable against one.", "The values with spin–orbit coupling rest on a further run, with no atom moved. All the others leave it out.", "The hull is built from a list of measured and predicted phases of these elements, in the same method. Most of those were relaxed by a learned potential and then loosely by DFT, which in a few left the potential's cell as it was.", "In our tests the cohesive energies of 22 transition metals missed by 0.4 eV per atom on average, and a compound carries its elements' errors in proportion.", "The states at the Fermi level are averaged over about 0.1 eV.", "A label such as Au1 counts that element's sites, in the structure's order.", "Our list of phases has no other structure of this formula, so none was compared.", "r²SCAN puts grey tin, the reference for Sn, about 0.1 eV per atom too far below white tin, the metal (against the real difference in Mehl et al., arXiv:2010.07168). So a metal's formation energy can be about 0.1 eV too high for each Sn atom, as our fit to measured intermetallics also finds, with a wide scatter. That changes its energy above the hull only where elemental Sn is a competing phase."], "caution": "Some of these results are doubtful; see the notes after them.", "structure": {"cell": {"a": 4.748, "c": 23.402}, "sites": [["Mg", "6c", 0, 0, 0.2501], ["Au", "6c", 0, 0, 0.1229], ["Au", "6c", 0, 0, 0.3724], ["In", "3a", 0, 0, 0], ["Sn", "3b", 0, 0, 0.5]], "relaxed_in": "r²SCAN", "before_relaxation": {"source": "a calculated one from the Alexandria database", "space_group": "R-3m", "cell": {"a": 4.814, "c": 23.441}, "sites": [["Mg", "6c", 0, 0, 0.2498], ["Au", "6c", 0, 0, 0.1234], ["Au", "6c", 0, 0, 0.3729], ["In", "3a", 0, 0, 0], ["Sn", "3b", 0, 0, 0.5]]}}, "values": {"formation_energy_eV_per_atom": -0.341, "energy_above_hull_meV_per_atom": 86, "cohesive_energy_eV_per_atom": 3.19, "band_gap_eV": 0.0, "states_at_fermi_level_per_eV_per_atom": 0.27, "unenhanced_sommerfeld_coefficient_mJ_per_K2_per_mol_of_atoms": 0.63, "density_g_per_cm3": 11.67, "volume_Å3_per_atom": 19.03, "magnetic_order": "none", "formation_energy_with_spin_orbit_eV_per_atom": -0.341, "band_gap_with_spin_orbit_eV": 0.0, "states_at_fermi_level_with_spin_orbit_per_eV_per_atom": 0.27, "dimensions_of_bonding": 3, "is_polar": false, "nearest_neighbours_Å": {"Mg–Au": 2.86, "Au–In": 2.88, "Au–Sn": 2.93}, "neighbours": {"Mg": "8 Au at 2.86 to 2.98 Å, 3 In at 3.36 Å and 3 Sn at 3.37 Å", "Au1": "1 In at 2.88 Å, 4 Mg (3 at 2.89 and 1 at 2.98 Å), 3 Sn at 2.93 Å and 6 Au (3 at 3.37 and 3 at 3.42 Å)", "Au2": "4 Mg (1 at 2.86 and 3 at 2.93 Å), 3 In at 2.89 Å, 1 Sn at 2.99 Å and 6 Au (3 at 3.29 and 3 at 3.37 Å)", "In": "8 Au (2 at 2.88 and 6 at 2.89 Å) and 6 Mg at 3.36 Å", "Sn": "8 Au (6 at 2.93 and 2 at 2.99 Å) and 6 Mg at 3.37 Å"}, "lowest_mixture_of_other_formulas": [{"formula": "MgAuSn", "space_group": "F-43m", "share_of_atoms": 0.375, "formation_energy_eV_per_atom": -0.473, "structure_is_from": "the Materials Project"}, {"formula": "MgAu3", "space_group": "Cmcm", "share_of_atoms": 0.333, "formation_energy_eV_per_atom": -0.408, "structure_is_from": "the Materials Project"}, {"formula": "AuIn2", "space_group": "Fm-3m", "share_of_atoms": 0.188, "formation_energy_eV_per_atom": -0.312, "structure_is_from": "the Materials Project"}, {"formula": "Mg2Au3", "space_group": "I4/mmm", "share_of_atoms": 0.104, "formation_energy_eV_per_atom": -0.533, "structure_is_from": "Alexandria"}], "energy_above_that_mixture_meV_per_atom": 86}, "notes_on_the_results": {"notes": ["In a separate calculation of its elastic constants at 0 K, a strain lowered the structure's energy, so it came out mechanically unstable. These values are for it undistorted.", "The formation energy is relative to hcp Mg, fcc Au, tetragonal In and grey Sn.", "No lower state came from starting with parallel spins."]}, "run_times": {"relaxation_and_ground_state": ["The learned potential PET-MAD, first guess at the structure, which DFT may not use (8 atoms): 11 s on 4 vCPUs (AMD EPYC).", "r²SCAN single point, 5 runs (8 atoms): from 9 s (64 k-points, spin-polarised) to 20 s (784 k-points) on 4 vCPUs (AMD EPYC), summing to 64 s.", "r²SCAN relaxation (8 atoms, 256 k-points, 6 steps): 24 s on 4 vCPUs (AMD EPYC).", "r²SCAN relaxation (8 atoms, 784 k-points, 5 steps): 16 s on 16 vCPUs (AMD EPYC).", "r²SCAN single point with band energies (8 atoms, 338 k-points, bands at 154 k-points): 10 s on 16 vCPUs (AMD EPYC).", "r²SCAN single point with density of states (8 atoms, 108 k-points, 864-point k-mesh for the density of states): 15 s on 4 vCPUs (AMD EPYC).", "r²SCAN+SOC single point with density of states (8 atoms, 108 k-points, 864-point k-mesh for the density of states): 15 s on 16 vCPUs (AMD EPYC).", "Together these used 19 vCPU-minutes."]}}